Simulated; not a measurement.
{"formula": "Y2Cu2Ge3", "space_group": "Cmcm", "property": "relaxed structure and formation energy", "method": {"name": "r²SCAN", "program": "dft", "known_error": "On alloys and other crystals with few anions or none in our tests, it missed measured formation enthalpies by 0.05 eV per atom and volumes by 1.5% on average. Its competing phases and elements may have used any of our builds. Put on one zero, their energies agreed within 0.13 meV per atom in nine of ten, but about one magnetic run in fifty ended in another state."}, "notes": ["A learned potential took the relaxation's first steps, and DFT finished it. No distortion of lower symmetry was looked for, except any that an order of spins or orbitals brings, so the crystal may be unstable against one.", "The hull is built from a list of measured and predicted phases of these elements, in the same method. Most of those were relaxed by a learned potential and then loosely by DFT, which in a few left the potential's cell as it was.", "In our tests the cohesive energies of 22 transition metals missed by 0.4 eV per atom on average, and a compound carries its elements' errors in proportion.", "The states at the Fermi level are averaged over about 0.1 eV.", "A label such as Y1 counts that element's sites, in the structure's order.", "The formation energy is relative to hcp Y (ferromagnetic in r²SCAN, unlike the real metal; the moments lower that metal by about 40 meV per Y atom), fcc Cu and diamond Ge.", "Our list of phases has no other structure of this formula, so none was compared."], "structure": {"cell": {"a": 4.23, "b": 17.967, "c": 6.691}, "sites": [["Y", "4c", 0, 0.0516, 0.25], ["Y", "4c", 0, 0.8423, 0.25], ["Cu", "8f", 0, 0.3076, 0.5615], ["Ge", "4c", 0, 0.2223, 0.25], ["Ge", "8f", 0, 0.4351, 0.0618]], "relaxed_in": "r²SCAN", "before_relaxation": {"source": "a calculated one from the Alexandria database", "space_group": "Cmcm", "cell": {"a": 4.254, "b": 18.098, "c": 6.747}, "sites": [["Y", "4c", 0, 0.0514, 0.25], ["Y", "4c", 0, 0.8428, 0.25], ["Cu", "8f", 0, 0.3072, 0.5607], ["Ge", "4c", 0, 0.2222, 0.25], ["Ge", "8f", 0, 0.4347, 0.0608]]}}, "values": {"formation_energy_eV_per_atom": -0.68, "energy_above_hull_meV_per_atom": 12, "cohesive_energy_eV_per_atom": 4.63, "band_gap_eV": 0.0, "states_at_fermi_level_per_eV_per_atom": 0.22, "unenhanced_sommerfeld_coefficient_mJ_per_K2_per_mol_of_atoms": 0.51, "density_g_per_cm3": 6.83, "volume_Å3_per_atom": 18.16, "magnetic_order": "none", "dimensions_of_bonding": 3, "is_polar": false, "nearest_neighbours_Å": {"Cu–Ge": 2.44, "Y–Ge": 2.97}, "neighbours": {"Y1": "9 Ge (4 at 2.98, 1 at 3.07 and 4 at 3.23 Å)", "Y2": "6 Ge (4 at 2.97 and 2 at 3.02 Å) and 6 Cu (2 at 2.97 and 4 at 3.03 Å) [2 more Ge at 3.54 Å]", "Cu": "4 Ge (1 at 2.44, 2 at 2.52 and 1 at 2.59 Å), 1 Cu at 2.52 Å and 3 Y (1 at 2.97 and 2 at 3.03 Å)", "Ge1": "6 Cu (4 at 2.52 and 2 at 2.59 Å) and 3 Y (2 at 3.02 and 1 at 3.07 Å) [2 more Y at 3.54 Å]", "Ge2": "1 Cu at 2.44 Å, 2 Ge at 2.47 and 2.52 Å and 6 Y (2 at 2.97, 2 at 2.98 and 2 at 3.23 Å)"}, "shortest_distances_of_other_pairs_Å": {"Y–Y": 3.76}, "lowest_mixture_of_other_formulas": [{"formula": "Y3Cu2Ge4", "space_group": "C2/m", "share_of_atoms": 0.643, "formation_energy_eV_per_atom": -0.77, "structure_is_from": "Alexandria"}, {"formula": "YCu2Ge2", "space_group": "I4/mmm", "share_of_atoms": 0.357, "formation_energy_eV_per_atom": -0.552, "structure_is_from": "the Materials Project"}], "energy_above_that_mixture_meV_per_atom": 12}, "notes_on_the_results": {"notes": ["The relaxed crystal is itself among the listed phases, one from Alexandria.", "No lower state came from starting with parallel spins.", "Its electrons could fill whole bands, but these overlap the next by at least 0.72 eV."]}, "run_times": {"relaxation_and_ground_state": ["The learned potential PET-MAD, first guess at the structure, which DFT may not use (14 atoms): 12 s on 4 vCPUs (Intel Xeon).", "r²SCAN single point, 5 runs (14 atoms): from 11 s (120 k-points, light settings) to 39 s (120 k-points, spin-polarised, light settings) on 4 vCPUs, summing to 1.7 min.", "r²SCAN relaxation (14 atoms, 162 k-points, 5 steps): 51 s on 4 vCPUs (Intel Xeon Platinum 8488C).", "r²SCAN relaxation (14 atoms, 360 k-points, 4 steps): 24 s on 16 vCPUs (AMD EPYC).", "r²SCAN single point with band energies, 3 runs (14 atoms, 162 k-points): from 16 s (bands at 22 k-points) to 2.0 min (bands at 511 k-points) on 4 vCPUs (Intel Xeon), summing to 2.9 min.", "r²SCAN single point with band energies (14 atoms, 162 k-points, bands at 62 k-points): 21 s on 16 vCPUs (AMD EPYC).", "Together these used 35 vCPU-minutes."]}}